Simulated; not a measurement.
{"formula": "YAl2", "space_group": "Fd-3m", "property": "relaxed structure and ground state", "method": {"name": "vdW-DF-cx", "program": "VASP 6.6.1", "in_general": "The crystal is relaxed with density functional theory in VASP, a plane-wave PAW code, using vdW-DF-cx, a nonlocal van der Waals functional, with spin. DFT starts from a learned potential's guess (PET-MAD or PET-OMat) where that lies near the starting structure, and from the starting structure too where the guess goes far. A few collinear magnetic orders are tried wherever a moment survives, and the relaxation keeps the starting symmetry unless such an order lowers it. All this is at 0 K, for perfectly ordered crystals, without zero-point energy, spin–orbit coupling or a Hubbard U. VASP gives the energies, forces and stresses, and our own optimiser moves the atoms and the cell, with the stress corrected for the finite cutoff."}, "values": {"volume_Å3_per_atom": 20.0, "density_g_per_cm3": 3.95, "formation_energy_eV_per_atom": -0.564, "band_gap_eV": 0.0, "magnetic_order": "none"}, "structure": {"origin_choice": 2, "cell": {"a": 7.83}, "sites": [["Y", "8a", 0.125, 0.125, 0.125], ["Al", "16d", 0.5, 0.5, 0.5]], "relaxed_in": "vdW-DF-cx", "starting_structure": "a calculated one from the Materials Project", "before_relaxation": {"space_group": "Fd-3m", "origin_choice": 2, "cell": {"a": 7.849}, "sites": [["Y", "8a", 0.125, 0.125, 0.125], ["Al", "16d", 0.5, 0.5, 0.5]]}}, "notes_on_the_results": {"notes": ["Relaxed YAl₂: space group Fd-3m, 6 atoms in the primitive cell, 20.00 Å³ per atom, 3.95 g/cm³", "Neighbours: Y has 12 Al at 3.25 Å and 4 Y at 3.39 Å. Al has 6 Al at 2.77 Å and 6 Y at 3.25 Å [icosahedron].", "Formation energy: −0.564 eV per atom, from hcp Y (space group P6_3/mmc) and fcc Al (space group Fm-3m).", "Magnetism: no moments. No lower state came from starting with parallel spins.", "Band gap (vdW-DF-cx): none, so it is a metal. The density of states at the Fermi level, averaged over about 0.1 eV, is 0.68 per eV per atom."]}, "run_times": {"this_calculation": ["VASP, vdW-DF-cx single point, 4 runs (6 atoms): from 21 s (6×6×6 k-mesh, light settings) to 40 s (6×6×6 k-mesh, spin-polarised, light settings) on 16 vCPUs, summing to 2.0 min.", "The learned potential PET-OMat, finite-difference Hessian to precondition DFT's relaxation (6 atoms): 15 s on 4 vCPUs (AMD EPYC).", "VASP, vdW-DF-cx relaxation (6 atoms, 6×6×6 k-mesh, 3 steps): 46 s on 16 vCPUs (AMD EPYC).", "VASP, vdW-DF-cx single point with band energies (6 atoms, 7×7×7 k-mesh, bands at 45 k-points): 38 s on 16 vCPUs (AMD EPYC).", "Together these used 56 vCPU-minutes."]}}